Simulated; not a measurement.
{"formula": "LaNi2", "space_group": "Fd-3m", "property": "surface energy and work function", "of": {"face": "(3 3 1)", "terminations": ["Ni, with La at 0.21 Å beneath it as cut", "La, with 3 Ni at 0.63 Å beneath it as cut"]}, "method": {"name": "r²SCAN on a slab", "program": "dft"}, "notes": ["The cut breaks 36.1 La–Ni (3.03 Å), 15.5 Ni–Ni (2.58 Å) and 8.6 La–La (3.17 Å) bonds per nm², for the two new faces together.", "The slab's two sides differ, so its energy and stress are their means, and any pair of numbers is in the order of the terminations.", "The slab is bare and stoichiometric. A learned potential (PET-OMat) chose its cut and starting positions, from which r²SCAN relaxed it, with its middle held."], "caution": "Some of these results are doubtful; see the notes after them.", "structure": {"origin_choice": 2, "cell": {"a": 7.311}, "sites": [["La", "8a", 0.125, 0.125, 0.125], ["Ni", "16d", 0.5, 0.5, 0.5]], "relaxed_in": "r²SCAN", "starting_structure": "a calculated one from the Materials Project", "slab": {"atoms": 42, "thickness_A": 11.7, "surface_cell": {"a": 5.17, "b": 11.56, "gamma": 77.1}}}, "values": {"mean_surface_energy_J_per_m2": null, "work_function_eV": null}, "ground_state": {"method": "r²SCAN", "program": "dft", "energy_above_hull_meV_per_atom": 25, "magnetic_order": "none"}, "notes_on_the_results": {"notes": ["More than 3.5 Å below the face, neighbouring atoms move 0.5 Å against each other as the slab relaxes, so it may no longer be a piece of this crystal. So its figures are unreliable, and none is given as a value."], "on_the_method": {"known_error": "None applies, since it gives no value."}}, "run_times": {"this_property": ["The learned potential PET-OMat, first guess at the structure, which DFT may not use (6 atoms): 7 s on 4 vCPUs (Intel Xeon).", "The learned potential PET-OMat, screening and relaxations of candidate slabs, 3 runs (at most 112 atoms): from 67 s (1 face) to 3.9 min (7 faces) on 16 vCPUs (Intel Xeon), summing to 7.1 min.", "r²SCAN relaxation in a fixed cell, 6 runs (cell with vacuum): from 28 s (24 atoms, 49 k-points, 5 steps) to 7.7 min (84 atoms, 14 k-points, 7 steps) on 16 vCPUs (AMD EPYC), summing to 23 min.", "r²SCAN single point, 10 runs: from 34 s (24 atoms, 121 k-points, cell with vacuum) to 3.9 min (84 atoms, 33 k-points, cell with vacuum) on 16 vCPUs (AMD EPYC), summing to 19 min.", "r²SCAN single point (6 atoms, 1,936 k-points): 48 s on 4 vCPUs (AMD EPYC).", "Together these used 13 vCPU-hours.", "These runs were for 6 cuts of its faces together."]}}